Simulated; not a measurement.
{"formula": "C12H7LaN2O7", "space_group": "Cc", "property": "effective masses", "method": {"name": "r²SCAN+rVV10 without spin–orbit coupling or phonons, as the bare bands' conductivity masses, averaged over each edge's carriers at 300 K", "program": "The DFT code and BoltzTraP2 26.3.1", "known_error": "We have no test on bands as narrow as its holes', whose masses depend strongly on the functional, and whose real carriers often hop as small polarons, while in our tests the electrons' masses of 12 semiconductors were 8% off HSE06's."}, "notes": ["A carrier's mass is the harmonic mean over directions.", "The distance to the next band is the least at one k-point, among the states within 0.1 eV of the edge.", "Values are capped at 50 mₑ. A heavier mass is only rough, and the interpolation's noise can make it far too light.", "Coordinates of k are in the reciprocal axes of the conventional cell.", "The remaining notes are on the crystal's structure and ground state.", "The gap in r²SCAN+rVV10 is typically 20 to 30% too narrow, by our tests."], "values": {"electron_mass_mₑ": 2.8, "electron_masses_by_direction_mₑ": {"along b": 1.6, "along c": 2.2, "normal to the bc plane": "over 50"}, "electron_density_of_states_mass_mₑ": 4.4, "effective_density_of_conduction_states_at_300_K_per_cm3": 2.3e+20, "conduction_bottom_at": "zone-boundary point k = (0.5, 0.5, 0)", "distance_to_the_next_conduction_band_eV": 0.36, "hole_mass_mₑ": 11, "hole_masses_by_direction_mₑ": {"along b": 5.5, "at 3° from c": 14, "at 3° from the normal to the bc plane": "over 50"}, "hole_density_of_states_mass_mₑ": 11, "effective_density_of_valence_states_at_300_K_per_cm3": 9.7e+20, "valence_top_at": "zone-boundary point k = (0.5, 0.5, 0)", "distance_to_the_next_valence_band_eV": 0.0}, "structure": {"cell": {"a": 17.483, "b": 10.656, "c": 6.778, "beta": 111.1}, "sites": [["La", "4a", 0.001, 0.2473, -0.0069], ["C", "4a", 0.0079, 0.4439, 0.4071], ["C", "4a", 0.0768, -0.0022, 0.7964], ["C", "4a", 0.0894, 0.4563, 0.5814], ["C", "4a", 0.1354, 0.3509, 0.673], ["C", "4a", 0.154, 0.0767, 0.3481], ["C", "4a", 0.1922, 0.406, 0.2788], ["C", "4a", 0.2118, 0.2722, 0.3345], ["C", "4a", 0.2129, 0.3686, 0.8198], ["C", "4a", 0.2306, 0.0228, 0.4529], ["C", "4a", 0.2438, 0.4899, 0.8735], ["C", "4a", 0.2926, 0.2218, 0.4291], ["C", "4a", 0.2997, 0.0949, 0.491], ["O", "4a", 0.0091, 0.0554, 0.1979], ["O", "4a", 0.0837, 0.1106, 0.8564], ["O", "4a", 0.3187, 0.5001, 0.5184], ["O", "4a", 0.3581, 0.2893, 0.4556], ["O", "4a", 0.4157, 0.2807, 0.0914], ["O", "4a", 0.4654, 0.0415, 0.3455], ["O", "4a", 0.4873, 0.1634, 0.8257], ["N", "4a", 0.1165, 0.427, 0.137], ["N", "4a", 0.1461, 0.1973, 0.2909], ["H", "4a", 0.1104, 0.2582, 0.6265], ["H", "4a", 0.2346, 0.0746, 1.0011], ["H", "4a", 0.252, 0.2904, 0.8969], ["H", "4a", 0.342, 0.4121, 0.5045], ["H", "4a", 0.3602, 0.0557, 0.5699], ["H", "4a", 0.3916, 0.3641, 0.0563], ["H", "4a", 0.4382, 0.2579, -0.0162]], "relaxed_in": "r²SCAN+rVV10", "starting_structure": "a measured one from the Crystallography Open Database"}, "ground_state": {"method": "r²SCAN+rVV10", "program": "dft", "energy_above_hull_meV_per_atom": 187, "magnetic_order": "none"}, "notes_on_the_results": {"notes": ["Electrons, whose edge lies at the zone-boundary point k = (0.5, 0.5, 0): 1.64 mₑ along b, 2.22 along c and 740 normal to the bc plane, with a harmonic mean of 2.83. Their density-of-states mass, with all bands and valleys, is 4.42 mₑ. At the edge's own wavevector, the next band lies 0.61 eV higher. Among the states within 0.1 eV of the edge, that vertical distance falls to about 0.36 eV.", "Holes, whose edge lies at the zone-boundary point k = (0.5, 0.5, 0): 5.54 mₑ along b, 14.1 at 3° from c and 65 at 3° from the normal to the bc plane, with a harmonic mean of 11.3. Their density-of-states mass, with all bands and valleys, is 11.4 mₑ. At the edge's own wavevector, the next band lies 0.22 eV lower. Among the states within 0.1 eV of the edge, that vertical distance falls to zero."]}, "run_times": {"this_property": ["r²SCAN+rVV10 single point with band energies, 6 runs (58 atoms, 24 k-points): from 12 s (bands at 1 k-point) to 3.2 min (bands at 320 k-points) on 16 vCPUs (AMD EPYC), summing to 11 min.", "BoltzTraP2, band interpolation and Boltzmann transport (58 atoms, 4 bands, 476 irreducible k-points): 4 s on 4 vCPUs (AMD EPYC).", "Together these used 2.9 vCPU-hours."]}}